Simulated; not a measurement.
{"formula": "C8H12Cl2N4Zn", "space_group": "P-1", "property": "spin–orbit splittings at the band edges", "method": {"name": "r²SCAN with spin–orbit coupling", "program": "dft", "known_error": "In our tests on 11 semiconductors with no atom heavier than tellurium, r²SCAN's split-off energies were typically 5% under the measured ones (in Carrier and Wei, arXiv:cond-mat/0403409), while its gaps are usually too narrow, and its spin splittings have had only one test against measurement (Sakano et al., arXiv:1205.3005)."}, "notes": ["The bands, and so the gap, were made self-consistent with spin–orbit coupling, with no atom moved.", "The crystal has an inversion, which with time reversal keeps every level twofold, so no band's spins are split.", "Coordinates of k are in the reciprocal axes of the conventional cell.", "The remaining notes are on the crystal's structure and ground state.", "In a crystal of molecules, the gap in r²SCAN+rVV10 was typically 35 to 45% narrower than by G₀W₀ in our tests."], "values": {"r²SCAN_gap_without_the_coupling_eV": 2.38, "r²SCAN_gap_with_the_coupling_eV": 2.38, "valence_top_at": "near k = (0.29, 0.08, −0.21)", "conduction_bottom_at": "Γ", "valence_spin_splitting_meV": 0, "valence_spin_splitting_coefficient_α_eV_Å": 0, "conduction_spin_splitting_meV": 0, "conduction_spin_splitting_coefficient_α_eV_Å": 0}, "structure": {"cell": {"a": 6.874, "b": 8.867, "c": 9.891, "alpha": 70.19, "beta": 75.08, "gamma": 84.02}, "sites": [["Zn", "2i", 0.1809, 0.3708, 0.1721], ["C", "2i", 0.0609, 0.9234, 0.7014], ["C", "2i", 0.1519, 0.0768, 0.6813], ["C", "2i", 0.1491, 0.8323, 0.5981], ["C", "2i", 0.1663, 0.5934, 0.5543], ["C", "2i", 0.191, 0.0813, 0.0775], ["C", "2i", 0.2904, 0.8944, 0.465], ["C", "2i", 0.3068, 0.6573, 0.421], ["C", "2i", 0.3811, 0.1776, 0.9929], ["N", "2i", 0.0876, 0.1441, 0.1946], ["N", "2i", 0.0859, 0.6817, 0.6401], ["N", "2i", 0.3318, 0.3496, 0.9646], ["N", "2i", 0.3664, 0.8082, 0.3755], ["H", "2i", 0.0522, 0.1458, 0.7446], ["H", "2i", 0.0909, 0.0967, 0.0035], ["H", "2i", 0.1172, 0.4703, 0.593], ["H", "2i", 0.1944, 0.1509, 0.5651], ["H", "2i", 0.2277, 0.9535, 0.1197], ["H", "2i", 0.2363, 0.3873, 0.8956], ["H", "2i", 0.2922, 0.0505, 0.719], ["H", "2i", 0.342, 1.0168, 0.4279], ["H", "2i", 0.3693, 0.5842, 0.3509], ["H", "2i", 0.4462, 0.1501, 0.8906], ["H", "2i", 0.4583, 0.4162, 0.9153], ["H", "2i", 0.4925, 0.1474, 0.0598], ["Cl", "2i", 0.1284, 0.6431, 0.1077], ["Cl", "2i", 0.4313, 0.3123, 0.2975]], "relaxed_in": "r²SCAN+rVV10", "starting_structure": "a measured one from the Crystallography Open Database"}, "ground_state": {"method": "r²SCAN+rVV10", "program": "dft", "energy_above_hull_meV_per_atom": 189, "magnetic_order": "none"}, "notes_on_the_results": {"notes": ["Without the coupling, neither edge is a threefold level that lies clear of the other bands, so no split-off energy is given.", "The remaining notes are on the crystal's structure and ground state.", "Its volume ends 6% smaller than in the measured structure from which it began. The calculation leaves out thermal and zero-point expansion."]}, "run_times": {"this_property": ["r²SCAN single point, 2 runs (54 atoms): 8 s (24 k-points) and 17 s (80 k-points) on 16 vCPUs (Intel Xeon).", "r²SCAN single point with band energies, 2 runs (54 atoms, 24 k-points): 12 s (bands at 30 k-points) and 29 s (bands at 84 k-points) on 16 vCPUs (Intel Xeon).", "r²SCAN+SOC single point with band energies (54 atoms, 24 k-points, with a search for the band edges over many further k-points): 26 s on 16 vCPUs (Intel Xeon).", "Together these used 25 vCPU-minutes."]}}